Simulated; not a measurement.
{"formula": "Sc4In2O9", "space_group": "P-3c1", "property": "point defect", "of": {"defect": "interstitial H"}, "method": {"name": "DD-RSH-CAM supercell at one k-point, with the atoms held where r²SCAN left them after a search in PBEsol, and corrected for its size", "program": "VASP 6.6.1, with our DFT code for the band gap and the permittivities, and pydefect 0.10.1 for the correction", "known_error": "Hydrogen's levels were 0.13 eV from measured ones on average in eight semiconductors, though in wide gaps it came out deep where a shallow state is also seen."}, "notes": ["Charges from +1 to −1 were calculated, in a supercell of 120 atoms whose images lie 10.8 Å apart. There, at one mean-value k-point, away from Γ, VASP relaxed twelve defect structures with PBEsol, and then, with r²SCAN, the best at each charge that the defect held. A relaxation stops, often at its first step in the second functional, once it is predicted to gain under 4 meV more in the first or 8 meV in the second, and that gain is counted. One that runs out of steps may have up to 50 meV left. The size correction (after Kumagai and Oba) uses a static permittivity of 15.8 to 17.3 by axis.", "VASP then ran DD-RSH-CAM on four of the defect's structures and on the perfect cell, with the atoms held. Those are the states that were stable in r²SCAN or might become so, and the hybrid hasn't tested any other charge. The valence-band top is the perfect cell's highest level, moved by r²SCAN's step from its k-point to the true top, and the gap of 6.5 eV is DD-RSH-CAM's by our DFT code. DD-RSH-CAM's share of exact exchange falls from 100% at short range to 23% at long range, which is the inverse of the crystal's electronic permittivity, and is half way between at 0.3 Å.", "Only its likeliest places were calculated, so a lower one may have been missed. Only the nearest neighbours are listed, so longer bonds may be left out.", "In our tests on nine oxides of Zn, Cd or main-group metals, DD-RSH-CAM's gap was always wider than the measured one, by 0.7 eV on average. So this gap may be too wide, and levels may lie nearer one edge or both than is given.", "The remaining notes are on the crystal's structure and ground state.", "The gap in r²SCAN is typically 20 to 30% too narrow, by our tests."], "structure": {"cell": {"a": 5.382, "c": 14.412}, "sites": [["Sc", "4d", "1/3", "2/3", 0.022], ["Sc", "4d", "1/3", "2/3", 0.3116], ["In", "4c", 0, 0, 0.1426], ["O", "6f", 0.3069, 0, 0.25], ["O", "12g", 0.0339, 0.3764, 0.9177]], "relaxed_in": "r²SCAN", "starting_structure": "a calculated one from the Alexandria database"}, "values": {"host_band_gap_eV": 6.51, "stable_charges": [1, -1], "transition_levels": [{"charges": "+1/-1", "above_valence_band_eV": 5.04, "below_conduction_band_eV": 1.47}]}, "ground_state": {"method": "r²SCAN", "program": "our DFT code", "energy_above_hull_meV_per_atom": 45, "magnetic_order": "none"}, "notes_on_the_results": {"notes": ["As the Fermi level rises through the gap, the defect's charge goes from +1 to −1. (+1/−1) lies 5.04 eV above the valence-band top and 1.47 eV below the conduction-band bottom. It takes more than one electron at once (negative U), and there the charge 0 lies 1.00 eV higher.", "Counting from the valence-band top, the study from r²SCAN's energies, in HSE06's gap of 5.4 eV, has (+1/−1) at 3.98 eV. That puts (+1/−1) 1.45 eV below HSE06's conduction-band bottom.", "At a charge of +1, it has 1 O at 1.00 Å. At a charge of −1, it has 2 In at 1.86 Å."]}, "run_times": {"this_property": ["Our DFT code, r²SCAN DFPT permittivity and Born charges with their ground state (30 atoms, 36 k-points, further k-points of its own for the field's response): 4 s on one H100 GPU.", "Our DFT code, RPA@r²SCAN dielectric matrix at one q-point with its ground state (30 atoms, 4 k-points, 1,508 empty bands, 150 eV screening cutoff): 43 s on 16 vCPUs (AMD EPYC).", "Our DFT code, DD-RSH-CAM single point (30 atoms, 36 k-points): 98 s on 16 vCPUs (AMD EPYC).", "Our DFT code, r²SCAN single point (30 atoms, 36 k-points): 14 s on 4 vCPUs (Intel Xeon).", "Our DFT code, HSE06 single point (30 atoms, 36 k-points): 87 s on 16 vCPUs (AMD EPYC).", "Our DFT code, r²SCAN single point with band energies (30 atoms, 72 k-points, bands at 4 k-points): 19 s on 4 vCPUs (AMD EPYC).", "Our DFT code, r²SCAN DFPT Γ-point phonons, permittivity and Born charges with their ground state (30 atoms, 36 k-points, further k-points of its own for the field's response): 64 s on 16 vCPUs (AMD EPYC).", "pydefect, finite-size charge corrections, 20 runs: 2 to 4 s each on 4 vCPUs, summing to 53 s.", "Its runs, timed or not, include those on the perfect crystal, and the semilocal search for the defect's structures."]}}